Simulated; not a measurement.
{"formula": "In2(TeO3)3", "space_group": "Pnma", "property": "band gap under pressure", "method": {"name": "r²SCAN, from cells of slightly less and more volume with the shape and atoms relaxed, at 0 K", "program": "dft", "known_error": "In our tests of r²SCAN on nine mostly stiff crystals without moments, the gap's dE/d ln V was on average 1.0 eV from the measured one and its dE/dP 7 meV per GPa, though a soft crystal's error per GPa can be many times that."}, "notes": ["The slopes leave out spin–orbit coupling, which can change them.", "The remaining notes are on the crystal's structure and ground state.", "The gap in r²SCAN is typically 20 to 30% too narrow, by our tests."], "caution": "Some of these results are doubtful; see the notes after them.", "structure": {"cell": {"a": 8.151, "b": 18.334, "c": 5.483}, "sites": [["In", "8d", 0.1872, 0.0632, 0.2065], ["Te", "4c", 0.1535, 0.25, 0.272], ["Te", "8d", 0.1354, 0.6303, 0.1854], ["O", "4c", 0.3552, 0.25, 0.4461], ["O", "8d", 0.065, 0.572, 0.9087], ["O", "8d", 0.1534, 0.1242, 0.5417], ["O", "8d", 0.1772, 0.5414, 0.3757], ["O", "8d", 0.2087, 0.1734, 0.0513]], "relaxed_in": "r²SCAN", "starting_structure": "a calculated one from the Materials Project"}, "values": {"gap_slope_with_pressure_meV_per_GPa": 59.6, "gap_slope_with_log_volume_eV": -3.67, "least_direct_gap_slope_with_log_volume_eV": null, "hydrostatic_bulk_modulus_GPa": 61.7}, "ground_state": {"method": "r²SCAN", "program": "dft", "energy_above_hull_meV_per_atom": 0, "band_gap_eV": 3.57, "band_gap_with_spin_orbit_eV": 3.52, "magnetic_order": "none"}, "notes_on_the_results": {"notes": ["With 2% less and more volume (steps of 0.02 in ln V), and the shape and atoms relaxed, the pressure changes by +1.30 and −1.17 GPa, which is a bulk modulus of 61.7 GPa. Each 1% of volume changes a by 0.44%, b by 0.23% and c by 0.33%.", "The r²SCAN gap changes by +70 meV when squeezed and by −77 meV when stretched, so dE/d ln V is −3.67 eV and dE/dP is 59.6 meV per GPa.", "The least direct gap changes by +79 meV when squeezed and by −95 meV when stretched. Those make no single slope. The squeezed side alone gives a dE/d ln V of −3.96 eV and the stretched side −4.73, and neither counts as a result."]}, "run_times": {"this_property": ["r²SCAN relaxation in a fixed cell, 6 runs (56 atoms, 48 k-points): from 48 s to 86 s (both of those: 6 steps) on 16 vCPUs (AMD EPYC), summing to 6.1 min.", "r²SCAN single point with band energies, 3 runs (56 atoms, 12 k-points): from 17 s to 34 s (both of those: bands at 33 k-points) on 16 vCPUs (AMD EPYC), summing to 80 s.", "Together these used 2.0 vCPU-hours."]}}